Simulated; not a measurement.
{"formula": "Ca2(SO4)2·H2O", "space_group": "C2", "property": "Bader charges", "method": {"name": "r²SCAN, with Bader's analysis of the density", "program": "our DFT code", "known_error": "In our tests on over 100 crystals, our DFT code's and VASP's mean charges of an element differed by 0.01 e in the median, and by about 0.3 e at most, in perchlorates, where our DFT code's match a calculation with all the electrons."}, "notes": ["Sites are numbered by element in the order of the structure's list, and are given only where an element's atoms differ by 0.05 e or more.", "A Bader charge is not an oxidation state: in a salt it's usually smaller, and in an alloy it also counts how the atoms share the space.", "Our own script averages the atoms' charges, and gives any maximum of the density on a bond between two like atoms of a non-metal or metalloid to those atoms.", "The remaining notes are on the crystal's structure and ground state.", "The gap in r²SCAN is typically 20 to 30% too narrow, by our tests."], "structure": {"cell": {"a": 17.467, "b": 6.92, "c": 12.016, "beta": 133.63}, "sites": [["Ca", "2a", 0, 0, 0], ["Ca", "2b", 0, 0.5063, 0.5], ["Ca", "4c", 0.1622, 0.1624, 0.8789], ["Ca", "4c", 0.1645, 0.7088, 0.4004], ["H", "4c", 0.0283, 0.4259, 0.9716], ["H", "4c", 0.2363, 0.8764, 0.7885], ["H", "4c", 0.1752, 0.0159, 0.6497], ["S", "4c", 0.0795, 0.6703, 0.8544], ["S", "4c", 0.0862, 0.1907, 0.3626], ["S", "4c", 0.2473, 0.5053, 0.748], ["O", "2a", 0, 0.342, 0], ["O", "4c", 0.0113, 0.6754, 0.6851], ["O", "4c", 0.0089, 0.7161, 0.8788], ["O", "4c", 0.0127, 0.11, 0.2056], ["O", "4c", 0.0218, 0.2451, 0.3952], ["O", "4c", 0.1279, 0.4794, 0.9197], ["O", "4c", 0.1476, 0.3553, 0.3801], ["O", "4c", 0.1653, 0.8145, 0.9303], ["O", "4c", 0.1658, 0.0404, 0.4747], ["O", "4c", 0.1925, 0.9911, 0.7441], ["O", "4c", 0.1704, 0.3893, 0.7341], ["O", "4c", 0.1791, 0.8809, 0.2421], ["O", "4c", 0.1875, 0.127, 0.1122], ["O", "4c", 0.1836, 0.6282, 0.6085]], "relaxed_in": "r²SCAN", "starting_structure": "a measured one from the Crystallography Open Database"}, "values": {"mean_charges_e": {"Ca": 1.7, "H": 0.62, "S": 4.09, "O": -1.42}, "charges_of_unlike_sites_e": {"O1": -1.23, "O2": -1.45, "O3": -1.45, "O4": -1.45, "O5": -1.44, "O6": -1.45, "O7": -1.45, "O8": -1.45, "O9": -1.45, "O10": -1.24, "O11": -1.45, "O12": -1.45, "O13": -1.44, "O14": -1.45}, "mean_basin_volumes_Å3": {"Ca": 11.9, "H": 2.0, "S": 3.4, "O": 15.4}}, "ground_state": {"method": "r²SCAN", "program": "our DFT code", "energy_above_hull_meV_per_atom": 9, "magnetic_order": "none"}, "run_times": {"this_property": ["Our DFT code, r²SCAN single point with Bader charges (45 atoms, 81 k-points): 28 s on 16 vCPUs (AMD EPYC)."]}}